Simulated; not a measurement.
{"formula": "Rb3CeEr2S6", "space_group": "C2/m", "property": "relaxed structure and formation energy", "method": {"name": "r²SCAN+rVV10", "program": "our DFT code", "known_error": "On compounds with a large volume per atom in our tests, it missed measured formation enthalpies by 0.06 eV per atom and volumes by 1.7% on average. Its competing phases and elements may have used any of our builds. Put on one zero, their energies agreed within 0.13 meV per atom in nine of ten, but about one magnetic run in fifty ended in another state."}, "notes": ["A learned potential took the relaxation's first steps, and DFT finished it. No distortion of lower symmetry was looked for, except any that an order of spins or orbitals brings, so the crystal may be unstable against one.", "The hull is built from a list of measured and predicted phases of these elements, in the same method. Most of those were relaxed by a learned potential and then loosely by DFT, which in a few left the potential's cell as it was.", "A label such as Rb1 counts that element's sites, in the structure's order.", "The formation energy is relative to bcc Rb, fcc Ce, hcp Er (taken without spin, though weak 5d moments would lower that metal by about 20 meV per atom in r²SCAN with 4f frozen) and orthorhombic S₈.", "Our list of phases has no other structure of this formula, so none was compared.", "Er is calculated as trivalent, with its 4f electrons held in the core, so their moment and levels are left out. Its PAW file is pslibrary's, regenerated with an added f projector that was set by agreement with VASP.", "Holding 4f in the core leaves false steps in formation energy from one lanthanide to the next. The energy above the hull mostly cancels these steps. r²SCAN leaves the 4f electron of trivalent Ce at the Fermi level, which can make an insulator a metal. A partly filled 4f shell has several states in r²SCAN, and a calculation can end in one that is up to 0.1 eV per atom above the lowest. A frozen 4f shell overstates the lanthanides' contraction. In our r²SCAN tests against measured cells, insulators' volumes were typically 2% too large with Pr or Nd and 1 to 2% too small with Dy to Tm, against 0.5% too large with Y, La or Lu.", "Its gap is called direct or indirect in the zone of the magnetic cell, which is twice as large as the crystal's primitive cell and folds its bands.", "Beside the open 4f shell of trivalent Ce, Eu or Yb, the gap in r²SCAN+rVV10 usually opens at the 4f levels, and was 4 to 8 times too narrow in our tests on five oxides.", "r²SCAN+rVV10 can choose the wrong magnetic order, or give one to a crystal that really has none.", "The moment on Ce is the spin alone, without the orbital moment, which opposes the spin and is usually larger."], "structure": {"cell": {"a": 7.068, "b": 12.241, "c": 7.96, "beta": 107.23}, "sites": [["Rb", "2a", 0, 0, 0], ["Rb", "4g", 0, 0.3356, 0], ["Ce", "2d", 0, 0.5, 0.5], ["Er", "4h", 0, 0.1669, 0.5], ["S", "4i", 0.2188, 0, 0.6936], ["S", "8j", 0.2378, 0.3271, 0.6944]], "relaxed_in": "r²SCAN+rVV10", "before_relaxation": {"source": "a calculated one from the Alexandria database", "space_group": "C2/m", "cell": {"a": 7.132, "b": 12.353, "c": 8.036, "beta": 107.22}, "sites": [["Rb", "2a", 0, 0, 0], ["Rb", "4g", 0, 0.3344, 0], ["Ce", "2d", 0, 0.5, 0.5], ["Er", "4h", 0, 0.1667, 0.5], ["S", "4i", 0.22, 0, 0.6918], ["S", "8j", 0.236, 0.328, 0.692]]}}, "values": {"formation_energy_eV_per_atom": -2.157, "energy_above_hull_meV_per_atom": 7, "band_gap_eV": 0.79, "gap_is_direct": true, "least_direct_gap_eV": 0.79, "density_g_per_cm3": 4.66, "volume_Å3_per_atom": 27.41, "magnetic_order_without_the_4f_moments_of_Er": "antiferromagnetic", "kind_of_order_is_decided_in_this_method": true, "net_moment_without_the_4f_moments_of_Er_μB_per_formula_unit": 0.0, "dimensions_of_bonding": 3, "is_polar": false, "nearest_neighbours_Å": {"Er–S": 2.74, "Ce–S": 2.85, "Rb–S": 3.25}, "neighbours": {"Rb1": "6 S (2 at 3.25 and 4 at 3.34 Å) [RbS₆ octahedron, angles 75 to 105°]", "Rb2": "6 S (2 at 3.26, 2 at 3.33 and 2 at 3.34 Å) [RbS₆ octahedron, angles 75 to 106°]", "Ce": "6 S (2 at 2.85 and 4 at 2.86 Å) [CeS₆ octahedron, angles 84 to 96°]", "Er": "6 S at 2.74 Å [ErS₆ octahedron, angles 84 to 94°]", "S1": "2 Er at 2.74 Å, 1 Ce at 2.85 Å and 3 Rb (1 at 3.25 and 2 at 3.33 Å)", "S2": "2 Er at 2.74 Å, 1 Ce at 2.86 Å and 3 Rb (1 at 3.26 and 2 at 3.34 Å)"}, "lowest_mixture_of_other_formulas": [{"formula": "RbErS2", "space_group": "R-3m", "share_of_atoms": 0.667, "formation_energy_eV_per_atom": -2.182, "structure_is_from": "the Materials Project"}, {"formula": "RbCeS2", "space_group": "R-3m", "share_of_atoms": 0.333, "formation_energy_eV_per_atom": -2.128, "structure_is_from": "the Materials Project"}], "energy_above_that_mixture_meV_per_atom": 7}, "notes_on_the_results": {"notes": ["Through its 6 S, Ce shares edges with 6 Er. Through its 6 S, Er shares edges with 3 Ce and 3 Er. That count leaves out Rb."]}, "run_times": {"relaxation_and_ground_state": ["The learned potential PET-OMat, first guess at the structure, which DFT may not use (12 atoms): 10 s on 4 vCPUs (AMD EPYC).", "Our DFT code, r²SCAN+rVV10 single point, 4 runs (12 atoms): from 8 s (36 k-points, light settings) to 20 s (30 k-points, spin-polarised) on 4 vCPUs (AMD EPYC), summing to 58 s.", "Our DFT code, r²SCAN+rVV10 single point, 4 runs (24 atoms, spin-polarised): from 7 s (18 k-points, light settings) to 30 s (72 k-points) on 16 vCPUs (AMD EPYC), summing to 57 s.", "Our DFT code, r²SCAN+rVV10 relaxation (12 atoms, 63 k-points, spin-polarised, 4 steps): 8 s on 16 vCPUs (AMD EPYC).", "Our DFT code, r²SCAN+rVV10 single point, 5 runs (spin-polarised): from 10 s (24 atoms, 21 k-points, light settings) to 22 s (12 atoms, 192 k-points) on 16 vCPUs (AMD EPYC), summing to 77 s.", "Our DFT code, r²SCAN+rVV10 single point, 2 runs (12 atoms, spin-polarised, light settings): 19 s (36 k-points) and 21 s (42 k-points) on 4 vCPUs (AMD EPYC).", "Our DFT code, r²SCAN+rVV10 single point with band energies, 2 runs (24 atoms, 72 k-points, spin-polarised): 34 s (bands at 14 k-points) and 60 s (bands at 128 k-points) on 16 vCPUs (AMD EPYC).", "Together these used 70 vCPU-minutes."]}}